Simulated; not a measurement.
{"series": "on several surfaces: first Me is adsorbed alone; and in this step it breaks at its C–H bond", "what_changes": "the surface", "about": "These values are gathered from the members' own records, and the series may have further members that aren't given here. A pair of members is compared in the methods that have both. The methods disagree on it if two put it in opposite orders, each by more than any stated margin, and it's otherwise too close to tell if one is within that margin. Signs are counted likewise. A percentage is null where the mean size is within the margin. Agreement between methods doesn't show that they're right.", "quantities": [{"quantity": "the barrier from the lowest earlier minimum on the surface to the saddle, in eV", "methods_and_checks": [{"for": ["bare Al(111)", "bare Cu(111)", "bare Ir(111)", "bare Mo(110)", "bare Pt(111)", "bare Ru(0001)", "bare Ta(110)", "bare W(110)"], "about": "Plane-wave PAW DFT on slabs in the DFT code, with no zero-point terms. A learned potential proposed the structures, r²SCAN+rVV10 converged them, and any other method is a single point on those. This sort of step passed our check against measurements. Against 3 measured barriers to breaking a C–H bond of an alkyl or of formate, on Cu and Al, with zero-point terms added, r²SCAN+rVV10 was off by 0.17 eV on average (16% of their mean size), and too low in each. On the same structures the error was 0.20 eV (19%) in rev-vdW-DF2, 0.23 eV (22%) in RPBE. Of 2 differences over 0.3 eV between those cases, r²SCAN+rVV10 had the right sign in 2, and was off by 0.21 eV (30%) on average. One reference rests on a desorption peak with an assumed prefactor, and no other bond or metal was checked. RPBE has no dispersion term, so can put a state that dispersion binds, as it does a large adsorbed molecule, far too high. The methods' agreement is therefore also counted without it."}, {"for": ["bare Rh(111)"], "about": "Plane-wave PAW DFT on slabs in the DFT code, with no zero-point terms. A learned potential proposed the structures, r²SCAN+rVV10 converged them, and any other method is a single point on those. This sort of step passed our check against measurements. Against 3 measured barriers to breaking a C–H bond of an alkyl or of formate, on Cu and Al, with zero-point terms added, r²SCAN+rVV10 was off by 0.17 eV on average (16% of their mean size), and too low in each. On the same structures the error was 0.20 eV (19%) in rev-vdW-DF2, 0.23 eV (22%) in RPBE. Of 2 differences over 0.3 eV between those cases, r²SCAN+rVV10 had the right sign in 2, and was off by 0.21 eV (30%) on average. One reference rests on a desorption peak with an assumed prefactor, and no other bond or metal was checked. The methods' agreement is therefore also counted without them."}], "members": [{"member": "bare Al(111)", "r²SCAN+rVV10": 1.87, "rev-vdW-DF2": 1.81, "RPBE": 1.98}, {"member": "bare Cu(111)", "r²SCAN+rVV10": 1.36, "rev-vdW-DF2": 1.36, "RPBE": 1.46}, {"member": "bare Ir(111)", "r²SCAN+rVV10": 0.3, "rev-vdW-DF2": 0.38, "RPBE": 0.5}, {"member": "bare Mo(110)", "r²SCAN+rVV10": 0.68, "rev-vdW-DF2": 0.65, "RPBE": 0.69}, {"member": "bare Pt(111)", "note": "Its own record lists a doubt. On a finer k-mesh, r²SCAN+rVV10 gives 0.67 eV.", "r²SCAN+rVV10": 0.7, "rev-vdW-DF2": 0.76, "RPBE": 0.91}, {"member": "bare Rh(111)", "note": "Its own record lists a doubt.", "r²SCAN+rVV10": 0.41, "rev-vdW-DF2": 0.41, "RPBE": 0.44}, {"member": "bare Ru(0001)", "r²SCAN+rVV10": 0.43, "rev-vdW-DF2": 0.43, "RPBE": 0.48}, {"member": "bare Ta(110)", "r²SCAN+rVV10": 0.3, "rev-vdW-DF2": 0.4, "RPBE": 0.44}, {"member": "bare W(110)", "r²SCAN+rVV10": 0.59, "rev-vdW-DF2": 0.57, "RPBE": 0.6}], "agreement": {"margin": 0.03, "rev-vdW-DF2 against r²SCAN+rVV10": {"on_each_member's_sign": {"agree": 9, "disagree": 0}, "on_each_pair's_order": {"agree": 30, "disagree": 0, "too_close_to_tell": 6}, "mean_difference": 0.0144, "mean_absolute_difference_as_percent_of_the_mean_size": 5.3, "mean_absolute_difference_in_changes_between_members_as_percent_of_their_mean_size": 11.0}, "RPBE against r²SCAN+rVV10": {"on_each_member's_sign": {"agree": 9, "disagree": 0}, "on_each_pair's_order": {"agree": 30, "disagree": 1, "too_close_to_tell": 5}, "mean_difference": 0.0956, "mean_absolute_difference_as_percent_of_the_mean_size": 13.0, "mean_absolute_difference_in_changes_between_members_as_percent_of_their_mean_size": 16.0}}}, {"quantity": "the largest rise on the whole way from the reactants to the products, any desorption included, in eV", "methods_and_checks": [{"for": ["bare Al(111)", "bare Cu(111)", "bare Ir(111)", "bare Mo(110)", "bare Pt(111)", "bare Ru(0001)", "bare Ta(110)", "bare W(110)"], "about": "Plane-wave PAW DFT on slabs in the DFT code, with no zero-point terms. A learned potential proposed the structures, r²SCAN+rVV10 converged them, and any other method is a single point on those. This sort of step passed our check against measurements. Against 3 measured barriers to breaking a C–H bond of an alkyl or of formate, on Cu and Al, with zero-point terms added, r²SCAN+rVV10 was off by 0.17 eV on average (16% of their mean size), and too low in each. On the same structures the error was 0.20 eV (19%) in rev-vdW-DF2, 0.23 eV (22%) in RPBE. Of 2 differences over 0.3 eV between those cases, r²SCAN+rVV10 had the right sign in 2, and was off by 0.21 eV (30%) on average. One reference rests on a desorption peak with an assumed prefactor, and no other bond or metal was checked. RPBE has no dispersion term, so can put a state that dispersion binds, as it does a large adsorbed molecule, far too high. The methods' agreement is therefore also counted without it."}, {"for": ["bare Rh(111)"], "about": "Plane-wave PAW DFT on slabs in the DFT code, with no zero-point terms. A learned potential proposed the structures, r²SCAN+rVV10 converged them, and any other method is a single point on those. This sort of step passed our check against measurements. Against 3 measured barriers to breaking a C–H bond of an alkyl or of formate, on Cu and Al, with zero-point terms added, r²SCAN+rVV10 was off by 0.17 eV on average (16% of their mean size), and too low in each. On the same structures the error was 0.20 eV (19%) in rev-vdW-DF2, 0.23 eV (22%) in RPBE. Of 2 differences over 0.3 eV between those cases, r²SCAN+rVV10 had the right sign in 2, and was off by 0.21 eV (30%) on average. One reference rests on a desorption peak with an assumed prefactor, and no other bond or metal was checked. The methods' agreement is therefore also counted without them."}], "members": [{"member": "bare Al(111)", "r²SCAN+rVV10": 1.87, "rev-vdW-DF2": 1.81, "RPBE": 1.98}, {"member": "bare Cu(111)", "r²SCAN+rVV10": 1.36, "rev-vdW-DF2": 1.36, "RPBE": 1.46}, {"member": "bare Ir(111)", "r²SCAN+rVV10": 0.3, "rev-vdW-DF2": 0.38, "RPBE": 0.5}, {"member": "bare Mo(110)", "r²SCAN+rVV10": 0.68, "rev-vdW-DF2": 0.65, "RPBE": 0.69}, {"member": "bare Pt(111)", "note": "Its own record lists a doubt. On a finer k-mesh, r²SCAN+rVV10 gives 0.67 eV.", "r²SCAN+rVV10": 0.7, "rev-vdW-DF2": 0.76, "RPBE": 0.91}, {"member": "bare Rh(111)", "note": "Its own record lists a doubt.", "r²SCAN+rVV10": 0.41, "rev-vdW-DF2": 0.41, "RPBE": 0.44}, {"member": "bare Ru(0001)", "r²SCAN+rVV10": 0.43, "rev-vdW-DF2": 0.43, "RPBE": 0.48}, {"member": "bare Ta(110)", "r²SCAN+rVV10": 0.3, "rev-vdW-DF2": 0.4, "RPBE": 0.44}, {"member": "bare W(110)", "r²SCAN+rVV10": 0.59, "rev-vdW-DF2": 0.57, "RPBE": 0.6}], "agreement": {"margin": 0.03, "rev-vdW-DF2 against r²SCAN+rVV10": {"on_each_member's_sign": {"agree": 9, "disagree": 0}, "on_each_pair's_order": {"agree": 30, "disagree": 0, "too_close_to_tell": 6}, "mean_difference": 0.0144, "mean_absolute_difference_as_percent_of_the_mean_size": 5.3, "mean_absolute_difference_in_changes_between_members_as_percent_of_their_mean_size": 11.0}, "RPBE against r²SCAN+rVV10": {"on_each_member's_sign": {"agree": 9, "disagree": 0}, "on_each_pair's_order": {"agree": 30, "disagree": 1, "too_close_to_tell": 5}, "mean_difference": 0.0956, "mean_absolute_difference_as_percent_of_the_mean_size": 13.0, "mean_absolute_difference_in_changes_between_members_as_percent_of_their_mean_size": 16.0}}}, {"quantity": "the reaction energy, in eV", "methods_and_checks": [{"for": ["bare Al(111)", "bare Cu(111)", "bare Ir(111)", "bare Mo(110)", "bare Pt(111)", "bare Ru(0001)", "bare Ta(110)", "bare W(110)"], "about": "Plane-wave PAW DFT on slabs in the DFT code, with no zero-point terms. A learned potential proposed the structures, r²SCAN+rVV10 converged them, and any other method is a single point on those. This sort of step passed our check against measurements. Against 3 measured barriers to breaking a C–H bond of an alkyl or of formate, on Cu and Al, with zero-point terms added, r²SCAN+rVV10 was off by 0.17 eV on average (16% of their mean size), and too low in each. On the same structures the error was 0.20 eV (19%) in rev-vdW-DF2, 0.23 eV (22%) in RPBE. Of 2 differences over 0.3 eV between those cases, r²SCAN+rVV10 had the right sign in 2, and was off by 0.21 eV (30%) on average. One reference rests on a desorption peak with an assumed prefactor, and no other bond or metal was checked. RPBE has no dispersion term, so can put a state that dispersion binds, as it does a large adsorbed molecule, far too high. The methods' agreement is therefore also counted without it."}, {"for": ["bare Rh(111)"], "about": "Plane-wave PAW DFT on slabs in the DFT code, with no zero-point terms. A learned potential proposed the structures, r²SCAN+rVV10 converged them, and any other method is a single point on those. This sort of step passed our check against measurements. Against 3 measured barriers to breaking a C–H bond of an alkyl or of formate, on Cu and Al, with zero-point terms added, r²SCAN+rVV10 was off by 0.17 eV on average (16% of their mean size), and too low in each. On the same structures the error was 0.20 eV (19%) in rev-vdW-DF2, 0.23 eV (22%) in RPBE. Of 2 differences over 0.3 eV between those cases, r²SCAN+rVV10 had the right sign in 2, and was off by 0.21 eV (30%) on average. One reference rests on a desorption peak with an assumed prefactor, and no other bond or metal was checked. The methods' agreement is therefore also counted without them."}], "members": [{"member": "bare Al(111)", "note": "On a finer k-mesh, r²SCAN+rVV10 gives 0.9 eV.", "r²SCAN+rVV10": 0.87, "rev-vdW-DF2": 0.9, "RPBE": 1.12}, {"member": "bare Cu(111)", "r²SCAN+rVV10": 0.73, "rev-vdW-DF2": 0.82, "RPBE": 0.95}, {"member": "bare Ir(111)", "r²SCAN+rVV10": -0.04, "rev-vdW-DF2": 0.05, "RPBE": 0.19}, {"member": "bare Mo(110)", "r²SCAN+rVV10": -0.35, "rev-vdW-DF2": -0.27, "RPBE": -0.22}, {"member": "bare Pt(111)", "note": "Its own record lists a doubt. On a finer k-mesh, r²SCAN+rVV10 gives 0.06 eV.", "r²SCAN+rVV10": 0.09, "rev-vdW-DF2": 0.19, "RPBE": 0.34}, {"member": "bare Rh(111)", "note": "Its own record lists a doubt.", "r²SCAN+rVV10": -0.15, "rev-vdW-DF2": -0.12, "RPBE": -0.07}, {"member": "bare Ru(0001)", "r²SCAN+rVV10": -0.21, "rev-vdW-DF2": -0.16, "RPBE": -0.09}, {"member": "bare Ta(110)", "r²SCAN+rVV10": -1.03, "rev-vdW-DF2": -0.83, "RPBE": -0.79}, {"member": "bare W(110)", "r²SCAN+rVV10": -0.52, "rev-vdW-DF2": -0.4, "RPBE": -0.37}], "agreement": {"margin": 0.03, "rev-vdW-DF2 against r²SCAN+rVV10": {"on_each_member's_sign": {"agree": 8, "disagree": 1}, "on_each_pair's_order": {"agree": 36, "disagree": 0}, "mean_difference": 0.0878, "mean_absolute_difference_as_percent_of_the_mean_size": 19.8, "mean_absolute_difference_in_changes_between_members_as_percent_of_their_mean_size": 8.5}, "RPBE against r²SCAN+rVV10": {"on_each_member's_sign": {"agree": 8, "disagree": 1}, "on_each_pair's_order": {"agree": 35, "disagree": 0, "too_close_to_tell": 1}, "mean_difference": 0.186, "mean_absolute_difference_as_percent_of_the_mean_size": 41.9, "mean_absolute_difference_in_changes_between_members_as_percent_of_their_mean_size": 11.0}}}]}